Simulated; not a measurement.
{"formula": "ZrNi4In", "space_group": "F-43m", "property": "vacancy", "of": {"defect": "Ni vacancy", "charge": 0}, "method": {"name": "r²SCAN supercell, relaxed in a fixed cell", "program": "dft", "known_error": "In 25 pure metals the vacancy's energy was 0.3 eV from the measured one on average and up to 1.1 eV off; no alloy or metallic compound was checked, and of magnetic compounds only two oxides, whose O vacancies were 0.3 and 0.9 eV too high."}, "notes": ["It is in a ferromagnetic supercell of 48 atoms that repeats every 9.7 Å.", "In the compound the chemical potential of Ni is at most its element's, and wherever it is lower, the vacancy costs less by as much."], "caution": "Some of these results are doubtful; see the notes after them.", "values": {"formation_energy_with_its_atom_put_in_its_element_eV": 1.59, "the_same_with_no_atom_moved_eV": 1.64, "element_as": "ferromagnetic fcc Ni (space group Fm-3m)", "change_of_net_moment_muB": null}, "structure": {"cell": {"a": 6.861}, "sites": [["Zr", "4a", 0, 0, 0], ["Ni", "16e", 0.6248, 0.6248, 0.6248], ["In", "4c", 0.25, 0.25, 0.25]], "relaxed_in": "r²SCAN", "starting_structure": "a calculated one from the Materials Project"}, "ground_state": {"method": "r²SCAN", "program": "dft", "energy_above_hull_meV_per_atom": 0, "magnetic_order": "ferromagnetic", "kind_of_order_is_decided_in_this_method": false}, "notes_on_the_results": {"notes": ["Relaxing moves the nearest atoms: 6 Ni by 0.05 Å inwards; 3 In by 0.02 Å inwards; 3 Zr by 0.01 Å outwards.", "It changes the crystal's net moment by −0.56 μB. The supercell loses most of its net moment, so a lone defect's effect on the moment may be very different.", "A learned potential (PET-OMat) gave DFT its first guess, and found no other low minimum by pushing the atoms around this vacancy.", "The remaining notes are on the crystal's structure and ground state.", "The magnetic order is undecided, since the lowest states are too close to rank with confidence. DFT often gives a metal weak moments that the real one lacks, so this one's may not be real."]}, "run_times": {"this_property": ["The learned potential PET-OMat, relaxations of a supercell with a vacancy (47 atoms, 1 defect position): 31 s on 16 vCPUs (AMD EPYC).", "r²SCAN relaxation in a fixed cell, 3 runs (3×3×3 k-mesh, spin-polarised): from 51 s (48 atoms, 3 steps) to 94 s (47 atoms, 4 steps) on 16 vCPUs (AMD EPYC), summing to 3.9 min.", "r²SCAN single point, 3 runs (6 atoms, spin-polarised): from 7 s (6×6×6 k-mesh) to 18 s (12×12×12 k-mesh) on 4 vCPUs (AMD EPYC), summing to 42 s.", "r²SCAN single point, 3 runs (47 atoms, spin-polarised): from 67 s (3×3×3 k-mesh) to 8.1 min (6×6×6 k-mesh) on 16 vCPUs (AMD EPYC), summing to 16 min.", "Together these used 5.4 vCPU-hours.", "Its runs, timed or not, include those on the perfect crystal, but not any shared ones behind its element's energy."]}}